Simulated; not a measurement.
{"material": "MoPt", "structure_type": "space group Pmma", "space_group": "Pmma (51)", "method": "Plane-wave PAW DFT, on a perfect, fully ordered crystal. r²SCAN, PBEsol and RPBE each relaxed it at 0 K within its space group, and searched its primitive cell for a lower electronic or magnetic state. Each keeps its own lattice. The main method is r²SCAN, whose lattice and moments any further method takes, with no such search. Spin–orbit coupling is left out unless it's named. The linearised Boltzmann equation was solved with harmonic phonons and their couplings from density-functional perturbation theory. It leaves out thermal expansion, anharmonicity, defects, and scattering by other electrons or by spins. A mean resistivity is that of the mean conductivity. A mean free path is the Fermi surface's ρλ over the resistivity, unless it's weighted by the current.", "lab_check": "This method missed its lab check. At room temperature the main method differed from the measured phonon-limited resistivities of 10 compounds by a factor of 1.6 on average (7 too low). Studies of one compound can differ by 70%. It differed from 16 less certain values, most of which include defects' resistance, by a factor of 1.9 on average (15 too low).", "conventional_cell_by_method": {"r²SCAN": {"a_A": 4.4761, "b_A": 2.7304, "c_A": 4.9521}, "PBEsol": {"a_A": 4.454, "b_A": 2.7192, "c_A": 4.9136}, "RPBE": {"a_A": 4.5207, "b_A": 2.7635, "c_A": 4.9937}}, "primitive_cell_in_r²SCAN": {"vectors_A": [[4.4761, 0.0, 0.0], [0.0, 2.7304, 0.0], [0.0, 0.0, 4.9521]], "fractional_sites": [["Mo", 0.25, 0.0, 0.1624], ["Mo", 0.75, 0.0, 0.8376], ["Pt", 0.25, 0.5, 0.6634], ["Pt", 0.75, 0.5, 0.3366]]}, "by_method": {"r²SCAN": {"resistivity_uohm_cm": {"295 K": {"along a": 15.7, "along b": 13.8, "along c": 32.2, "mean": 18.0}, "373 K": {"along a": 20.4, "along b": 17.8, "along c": 40.9, "mean": 23.1}, "673 K": {"along a": 37.1, "along b": 32.1, "along c": 69.3, "mean": 41.3}}, "at_295_K": {"mean_free_path_nm": {"along a": 5.48, "along b": 5.38, "along c": 5.82}, "current_weighted_mean_free_path_nm": {"along a": 6.16, "along b": 6.81, "along c": 7.16}}, "on_the_0_K_Fermi_surface": {"electron_phonon_coupling": 0.403, "transport_coupling": {"along a": 0.402, "along b": 0.558, "along c": 0.377}, "log_mean_phonon_meV": 19.0, "squared_plasma_energy_eV2": {"along a": 28.7, "along b": 40.9, "along c": 12.8}}}, "PBEsol": {"resistivity_uohm_cm": {"295 K": {"along a": 17.8, "along b": 16.1, "along c": 35.8, "mean": 20.5}, "373 K": {"along a": 22.6, "along b": 20.4, "along c": 44.6, "mean": 25.9}, "673 K": {"along a": 39.1, "along b": 34.6, "along c": 72.0, "mean": 43.9}}, "at_295_K": {"mean_free_path_nm": {"along a": 4.42, "along b": 4.59, "along c": 4.38}, "current_weighted_mean_free_path_nm": {"along a": 5.21, "along b": 5.85, "along c": 5.57}}, "on_the_0_K_Fermi_surface": {"electron_phonon_coupling": 0.516, "transport_coupling": {"along a": 0.508, "along b": 0.611, "along c": 0.503}, "log_mean_phonon_meV": 19.3, "squared_plasma_energy_eV2": {"along a": 28.7, "along b": 36.3, "along c": 13.6}}}, "RPBE": {"resistivity_uohm_cm": {"295 K": {"along a": 20.4, "along b": 18.3, "along c": 40.6, "mean": 23.4}, "373 K": {"along a": 26.0, "along b": 23.3, "along c": 50.7, "mean": 29.6}, "673 K": {"along a": 45.6, "along b": 40.2, "along c": 82.4, "mean": 50.9}}, "at_295_K": {"mean_free_path_nm": {"along a": 4.03, "along b": 4.07, "along c": 4.14}, "current_weighted_mean_free_path_nm": {"along a": 4.71, "along b": 5.18, "along c": 5.21}}, "on_the_0_K_Fermi_surface": {"electron_phonon_coupling": 0.478, "transport_coupling": {"along a": 0.481, "along b": 0.624, "along c": 0.462}, "log_mean_phonon_meV": 17.6, "squared_plasma_energy_eV2": {"along a": 26.0, "along b": 35.2, "along c": 12.1}}}, "r²SCAN with spin–orbit coupling": {"resistivity_uohm_cm": {"295 K": {"along a": 18.1, "along b": 15.4, "along c": 39.6, "mean": 20.6}, "373 K": {"along a": 23.4, "along b": 19.8, "along c": 50.1, "mean": 26.5}, "673 K": {"along a": 42.9, "along b": 35.7, "along c": 84.3, "mean": 47.5}}, "at_295_K": {"mean_free_path_nm": {"along a": 4.94, "along b": 4.99, "along c": 5.04}, "current_weighted_mean_free_path_nm": {"along a": 5.43, "along b": 6.24, "along c": 6.1}}, "on_the_0_K_Fermi_surface": {"electron_phonon_coupling": 0.409, "transport_coupling": {"along a": 0.414, "along b": 0.57, "along c": 0.385}, "log_mean_phonon_meV": 19.0, "squared_plasma_energy_eV2": {"along a": 25.9, "along b": 38.0, "along c": 10.6}}}}, "mean_resistivity_at_295_K": {"range_across_methods_as_percent_of_their_mean": 26.0, "over_copper's_in_the_same_functional": {"r²SCAN": 10.8, "PBEsol": 12.7, "RPBE": 12.5, "r²SCAN with spin–orbit coupling": 12.4}}, "convergence_in_r²SCAN_at_295_K": {"meshes": {"electrons": [12, 20, 12], "phonons": [3, 5, 3], "scattering": [12, 20, 12]}, "compared_with": "only a scattering mesh of half the divisions", "largest_change_of_the_resistivity_along_an_axis_percent": 0.5}, "run_times": ["r²SCAN relaxation of the crystal, with a search for lower electronic states, in the DFT code (4 atoms): 149 s on 32 vCPUs (AMD EPYC 9755).", "PBEsol relaxation of the crystal, with a search for lower electronic states, in the DFT code (4 atoms): 47 s on 32 vCPUs (Intel Xeon).", "RPBE relaxation of the crystal, with a search for lower electronic states, in the DFT code (4 atoms): 49 s on 32 vCPUs (Intel Xeon).", "r²SCAN phonons and phonon-limited resistivity, in the DFT code, 2 runs (4 atoms): 93 to 201 s each on one H100.", "PBEsol phonons and phonon-limited resistivity, in the DFT code, 2 runs (4 atoms): 728 to 1,154 s each on 32 vCPUs (AMD EPYC, AMD EPYC 9755).", "RPBE phonons and phonon-limited resistivity, in the DFT code, 2 runs (4 atoms): 60 to 77 s each on one H100.", "r²SCAN with spin–orbit coupling phonons and phonon-limited resistivity, in the DFT code (4 atoms): 227 s on one H100.", "r²SCAN with spin–orbit coupling phonons and phonon-limited resistivity, in the DFT code (4 atoms): 5,418 s on 32 vCPUs (AMD EPYC)."]}